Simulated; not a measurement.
{"series": "Sharp joins with Pd2Al3(11-20)", "what_changes": "the other conductor, and with it the match of the lattices", "about": "These values are gathered from the members' own records, and the series may have further members that aren't given here. A pair of members is compared in the methods that have both. The methods disagree on it if two put it in opposite orders, each by more than any stated margin, and it's otherwise too close to tell if one is within that margin. Signs are counted likewise. A percentage is null where the mean size is within the margin. Agreement between methods doesn't show that they're right.", "quantities": [{"quantity": "the specific resistance at 300 K, in fΩ m²", "methods_and_checks": ["Landauer transmission at zero bias between perfect leads, by plane-wave DFT, with every method on one structure. The value is 1/G − (1/G₁ + 1/G₂)/2, where G₁ and G₂ are the ballistic conductances of the two leads alone. This method missed its lab check. On sharp joins of 27 pairs of elemental metals, the main method differed from the resistances measured in cold, mostly sputtered multilayers by a factor of 1.8 on average, with 16 too high, and several off by over threefold. A magnet counted by a quarter of the sum of its two spins' resistances. Without the 4 pairs that mix most in those samples the mean factor was 1.6. Where two pairs' measurements differ by over 75%, it ordered them rightly 83% of the time. Through a layer of h-BN it was many orders of magnitude under the one measurement, whose transferred sheet may not have been in clean contact. We found no usable measurement for a conducting liner, a residue or a compound's join."], "members": [{"member": "Cu(111)", "note": "20:3 cells of Cu:Pd2Al3, with their closest rows 13° apart and strains of up to 1.1%.", "r²SCAN": 0.686, "PBEsol": 0.663, "LAK": 0.698}, {"member": "Mo(110)", "note": "11:2 cells of Mo:Pd2Al3, with their closest rows 8° apart and strains of up to 0.6%.", "r²SCAN": 2.38, "PBEsol": 2.34, "LAK": 2.44}, {"member": "Ru(0001)", "note": "12:2 cells of Ru:Pd2Al3, with their closest rows 0° apart and strains of up to 2.4%.", "r²SCAN": 2.37, "PBEsol": 2.36, "LAK": 2.35}], "agreement": {"margin": 0.02, "all methods": {"on_each_member's_sign": {"agree": 3, "disagree": 0}, "on_each_pair's_order": {"agree": 2, "disagree": 0, "too_close_to_tell": 1}}, "PBEsol against r²SCAN": {"on_each_member's_sign": {"agree": 3, "disagree": 0}, "on_each_pair's_order": {"agree": 2, "disagree": 0, "too_close_to_tell": 1}, "mean_difference": -0.0243, "mean_absolute_difference_as_percent_of_the_mean_size": 1.3, "mean_absolute_difference_in_changes_between_members_as_percent_of_their_mean_size": 1.8}, "LAK against r²SCAN": {"on_each_member's_sign": {"agree": 3, "disagree": 0}, "on_each_pair's_order": {"agree": 2, "disagree": 0, "too_close_to_tell": 1}, "mean_difference": 0.0173, "mean_absolute_difference_as_percent_of_the_mean_size": 1.7, "mean_absolute_difference_in_changes_between_members_as_percent_of_their_mean_size": 4.7}}}, {"quantity": "the work of adhesion (the least, where several interfaces were parted), in J/m²", "methods_and_checks": ["Plane-wave DFT, at 0 K, with the other methods as single points. Works of adhesion missed our lab check, on 12 similar pairs, nearly all with Cu. Clean cells at 0 K differed from the measurements, most of which were made hot, by 99% of their size on average (10 too high)."], "members": [{"member": "Cu(111)", "note": "20:3 cells of Cu:Pd2Al3, with their closest rows 13° apart and strains of up to 1.1%.", "r²SCAN": 2.47, "PBEsol": 2.62, "RPBE": 1.84}, {"member": "Mo(110)", "note": "11:2 cells of Mo:Pd2Al3, with their closest rows 8° apart and strains of up to 0.6%.", "r²SCAN": 3.26, "PBEsol": 3.44, "RPBE": 2.73}, {"member": "Ru(0001)", "note": "12:2 cells of Ru:Pd2Al3, with their closest rows 0° apart and strains of up to 2.4%.", "r²SCAN": 3.56, "PBEsol": 3.77, "RPBE": 2.93}], "agreement": {"margin": 0.05, "all methods": {"on_each_member's_sign": {"agree": 3, "disagree": 0}, "on_each_pair's_order": {"agree": 3, "disagree": 0}}, "PBEsol against r²SCAN": {"on_each_member's_sign": {"agree": 3, "disagree": 0}, "on_each_pair's_order": {"agree": 3, "disagree": 0}, "mean_difference": 0.18, "mean_absolute_difference_as_percent_of_the_mean_size": 5.8, "mean_absolute_difference_in_changes_between_members_as_percent_of_their_mean_size": 5.5}, "RPBE against r²SCAN": {"on_each_member's_sign": {"agree": 3, "disagree": 0}, "on_each_pair's_order": {"agree": 3, "disagree": 0}, "mean_difference": -0.597, "mean_absolute_difference_as_percent_of_the_mean_size": 19.3, "mean_absolute_difference_in_changes_between_members_as_percent_of_their_mean_size": 9.2}}}]}